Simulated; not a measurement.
{"material": "amorphous SiO₂/largely crystalline HfO₂ with an oxide layer of 75% Nb and 25% Be", "family": "dipole layers between amorphous silica and largely crystalline hafnia", "design": {"dopant": "Nb", "codopant": "Be", "share": 25}, "added_cations_1e14_per_cm2": {"Be": 1.81, "Nb": 5.44}, "method": "Learned potentials made this structure. NEP89 quenched the two films, and PET-MAD relaxed them, and then, with every mass set to 25 u, melted the middle of the stack at 5000 K, held it at 3200 K for 4.5 ps, cooled it to 1400 K in 9 ps and then to 100 K, and relaxed it. r²SCAN at 500 eV (PAW, Γ point, dipole correction) then relaxed it for up to 12 steps, towards 0.12 eV/Å. Atoms tagged 0 stayed where the potentials put them, and those tagged 2 moved as one body. The undoped stacks' and crystalline oxides' values were calculated beforehand in the DFT code, with the same PAW files. A threshold shift is the vacuum step of a blank, which is the same stack with a layer of HfO₂, less this stack's.", "check_against_measurements": "This method missed its check: for six elements, differences between mean shifts were 0.32 V off, where 0.25 was allowed and predicting no change gives 0.44. That supports a large change's direction, and not its size. The other quantities are unchecked. No measured shift was compared for Be. No measured shift was compared for Nb.", "limits": "There is no silicon channel, gate metal or fixed charge, and the layer was put at the interface by hand. The potentials have no explicit long-range electrostatics. PET-MAD's energies favour large dipoles more than r²SCAN's do, so it probably exaggerates differences between layers. The slab's free faces can set its gap. The melt's height is fixed by an assumed volume for each oxide, which the added thickness mostly repeats.", "note": "This is one small glass. Its step scatters from glass to glass by 0.6 to 1.2 V, depending on the layer, so only the mean of many is a prediction. A state's shares are as the DFT code divides it among the atoms, and another division would give other shares.", "zero_of_the_shifts": "The blank only adds HfO₂ to HfO₂, which should shift nothing, yet its vacuum step lies 0.26 ± 0.05 V from that of the stack with no layer, for an unknown cause. So the zero of these shifts is unsure by about that much, and those from the blank were mostly more negative than the measured ones. This layer's mean shift is negative from the blank and positive from the stack with no layer, so the calculation doesn't show which way it moves a threshold.", "threshold_shift_of_all_cells_V": {"mean": -0.161, "standard_error": 0.064, "cells": 128, "mean_from_the_stack_with_no_layer": 0.104}, "r2SCAN": {"vacuum_step_hafnia_less_silica_eV": -1.028, "slab_gap_eV": 3.441, "highest_filled_state_shares": {"O": 0.95, "Si": 0.0, "Hf": 0.05, "Be": 0.0, "Nb": 0.0}, "lowest_empty_state_shares": {"O": 0.31, "Si": 0.01, "Hf": 0.01, "Be": 0.0, "Nb": 0.67}, "threshold_shift_V": -0.267, "largest_force_left_eV_per_angstrom": 0.089, "dopants": {"Be": {"effective_coordination_number": 2.99, "oxygen_bond_angstrom": 1.538, "share_of_its_oxygens_on_Si": 0.0, "share_of_its_oxygens_on_Hf": 0.33}, "Nb": {"effective_coordination_number": 4.24, "oxygen_bond_angstrom": 1.876, "share_of_its_oxygens_on_Si": 0.26, "share_of_its_oxygens_on_Hf": 0.39}}, "Si_O_Si_bridges": 45, "oxygens_on_one_Si": 6, "O_O_bonds": 0}, "structure_from_the_learned_potentials": {"cell_angstrom": [10.5, 10.5, 29.0], "elements": "O O Si O O O O Si O O O Si O O O Si O Si Si O O O O O O O Si O Si Si O O O Si O O Si O Si O Si O O O O Si O O Si O Si O O O O Si O O Si O O Si Si O O Si Si O Si Si O O O O Hf O O O O O O O O O Hf Hf O Hf Hf O O Hf O Hf O O O Hf O Hf Hf O O O O O O Hf Hf O O O Hf Hf O O Hf O Hf O O Hf O O O Hf O O O O Hf Hf O Hf O O O Hf O O O O Hf Hf O O Be O O Nb O Nb Nb O O O Be O O O Nb O Nb O O Nb O O O", "tags": "1000100110000110010010110010011010101111100110011111001110000100111100112212111222122212111221121121212122212211121212112222122111122211211121211111111111111111111111111", "positions_angstrom": [[8.446, 7.256, 9.747], [10.329, 9.98, 5.309], [3.38, 1.358, 6.012], [6.757, 5.049, 8.206], [8.452, 9.144, 11.632], [6.169, 8.656, 5.508], [4.841, 9.188, 7.691], [4.078, 8.602, 11.716], [4.826, 5.862, 9.944], [3.032, 5.545, 5.083], [8.821, 7.913, 5.385], [7.364, 7.682, 6.052], [7.902, 3.769, 6.237], [0.288, 9.199, 10.004], [3.011, 2.143, 10.11], [0.332, 0.782, 6.127], [10.494, 8.426, 7.417], [4.17, 2.086, 8.996], [10.331, 9.633, 8.506], [9.469, 2.91, 8.233], [9.213, 4.752, 10.339], [4.723, 3.605, 8.833], [6.456, 9.107, 9.703], [5.226, 0.892, 9.338], [10.488, 4.592, 6.528], [1.016, 7.548, 5.118], [10.181, 3.735, 9.532], [3.54, 8.05, 5.746], [9.413, 3.357, 6.672], [3.947, 5.676, 11.318], [4.661, 7.316, 18.189], [0.295, 0.471, 7.73], [0.558, 2.897, 10.637], [10.304, 8.426, 5.787], [3.379, 7.133, 11.689], [1.853, 0.997, 5.691], [1.688, 9.358, 13.486], [5.029, 5.236, 12.45], [7.127, 9.045, 12.625], [7.617, 6.072, 11.908], [2.138, 3.066, 11.092], [9.912, 2.078, 5.805], [6.963, 6.157, 5.748], [6.537, 4.037, 10.75], [0.851, 4.72, 8.985], [3.625, 4.202, 5.85], [1.872, 6.428, 7.249], [3.951, 9.27, 10.24], [7.78, 8.531, 9.023], [9.863, 8.084, 16.393], [5.784, 4.646, 9.431], [1.416, 8.027, 14.343], [3.558, 1.579, 7.619], [3.666, 2.724, 5.16], [6.875, 0.042, 13.214], [5.084, 9.768, 9.19], [3.141, 9.426, 12.762], [4.324, 0.111, 5.545], [2.386, 6.914, 5.765], [5.187, 4.408, 6.217], [7.48, 7.823, 7.651], [10.042, 8.721, 11.403], [4.714, 9.126, 6.089], [2.556, 3.998, 7.073], [0.429, 9.488, 12.496], [8.876, 6.237, 10.907], [6.588, 4.839, 12.207], [0.677, 5.58, 15.432], [6.7, 4.818, 6.594], [1.29, 4.928, 7.485], [10.103, 7.084, 11.592], [8.727, 9.807, 8.754], [6.329, 5.75, 23.852], [1.078, 8.504, 22.092], [2.7, 3.42, 18.413], [1.07, 5.776, 21.9], [8.099, 5.987, 15.507], [8.07, 2.166, 18.234], [5.206, 5.909, 15.304], [4.582, 8.506, 22.08], [4.581, 0.53, 21.895], [6.329, 0.5, 23.848], [2.822, 7.155, 19.947], [2.826, 5.751, 23.846], [9.831, 9.624, 22.389], [8.077, 1.786, 23.485], [2.848, 4.618, 20.13], [8.077, 7.035, 23.482], [1.092, 0.783, 19.716], [2.857, 1.898, 19.894], [8.041, 4.666, 18.404], [4.578, 1.788, 23.478], [4.577, 3.254, 22.089], [4.554, 0.767, 19.743], [6.3, 4.637, 20.274], [9.828, 8.188, 23.917], [8.082, 7.408, 18.168], [8.078, 0.789, 19.766], [6.326, 8.191, 23.904], [4.649, 6.044, 19.863], [4.578, 7.04, 23.473], [4.816, 4.815, 18.257], [6.326, 2.941, 23.913], [6.26, 1.906, 19.959], [1.074, 3.251, 22.089], [9.826, 5.746, 23.852], [8.084, 8.5, 22.091], [9.803, 8.63, 18.566], [9.824, 4.37, 22.382], [9.825, 2.939, 23.909], [6.35, 7.205, 20.037], [9.825, 4.64, 20.244], [8.086, 6.063, 19.795], [2.825, 4.372, 22.382], [8.1, 9.878, 18.327], [2.832, 8.19, 23.903], [2.85, 8.61, 18.549], [9.832, 0.498, 23.861], [9.774, 3.376, 18.533], [9.849, 7.185, 20.001], [2.826, 2.94, 23.909], [2.831, 9.623, 22.378], [8.084, 0.525, 21.904], [4.58, 5.775, 21.896], [4.548, 2.202, 17.977], [1.077, 1.787, 23.481], [2.833, 0.499, 23.846], [4.525, 9.841, 18.287], [6.453, 3.596, 16.417], [6.315, 9.904, 20.213], [6.406, 3.386, 18.559], [6.328, 4.372, 22.383], [8.075, 3.247, 22.089], [1.075, 7.037, 23.481], [1.03, 2.961, 15.094], [6.408, 8.41, 16.428], [8.076, 5.775, 21.9], [1.052, 5.992, 19.784], [2.988, 4.486, 16.601], [2.828, 9.868, 20.228], [1.074, 0.528, 21.9], [9.854, 9.89, 20.217], [6.335, 9.623, 22.378], [6.359, 8.645, 18.534], [5.648, 8.542, 12.148], [1.632, 0.136, 14.483], [0.331, 4.124, 15.767], [0.968, 4.663, 18.3], [8.518, 9.874, 15.451], [7.817, 4.086, 15.366], [6.009, 0.868, 16.1], [7.951, 7.879, 15.673], [1.027, 7.223, 16.006], [9.48, 3.825, 16.406], [9.853, 1.896, 19.984], [7.148, 4.12, 13.525], [4.808, 1.732, 16.492], [3.769, 1.968, 15.367], [2.742, 4.586, 11.172], [1.029, 7.33, 18.105], [4.154, 5.943, 16.659], [2.333, 2.43, 12.571], [2.261, 1.902, 14.379], [7.576, 8.049, 13.831], [8.342, 2.244, 14.753], [7.398, 0.688, 14.935], [1.072, 2.197, 18.134], [1.126, 9.819, 18.266], [2.896, 7.522, 16.487]]}, "structure_after_r2SCAN": {"cell_angstrom": [10.5, 10.5, 29.0], "elements": "O O Si O O O O Si O O O Si O O O Si O Si Si O O O O O O O Si O Si Si O O O Si O O Si O Si O Si O O O O Si O O Si O Si O O O O Si O O Si O O Si Si O O Si Si O Si Si O O O O Hf O O O O O O O O O Hf Hf O Hf Hf O O Hf O Hf O O O Hf O Hf Hf O O O O O O Hf Hf O O O Hf Hf O O Hf O Hf O O Hf O O O Hf O O O O Hf Hf O Hf O O O Hf O O O O Hf Hf O O Be O O Nb O Nb Nb O O O Be O O O Nb O Nb O O Nb O O O", "tags": "1000100110000110010010110010011010101111100110011111001110000100111100112212111222122212111221121121212122212211121212112222122111122211211121211111111111111111111111111", "positions_angstrom": [[8.447, 7.256, 9.758], [10.329, 9.98, 5.309], [3.38, 1.358, 6.012], [6.757, 5.049, 8.206], [8.479, 9.135, 11.658], [6.169, 8.656, 5.508], [4.841, 9.188, 7.691], [4.114, 8.609, 11.742], [4.856, 5.864, 9.957], [3.032, 5.545, 5.083], [8.821, 7.913, 5.385], [7.364, 7.682, 6.052], [7.902, 3.769, 6.237], [0.287, 9.194, 10.003], [3.03, 2.138, 10.126], [0.332, 0.782, 6.127], [10.494, 8.426, 7.417], [4.174, 2.083, 8.998], [10.331, 9.633, 8.506], [9.469, 2.91, 8.233], [9.222, 4.751, 10.345], [4.723, 3.605, 8.833], [6.465, 9.103, 9.703], [5.238, 0.892, 9.325], [10.488, 4.592, 6.528], [1.016, 7.548, 5.118], [10.19, 3.736, 9.536], [3.54, 8.05, 5.746], [9.413, 3.357, 6.672], [3.975, 5.678, 11.331], [4.716, 7.28, 18.277], [0.295, 0.471, 7.73], [0.583, 2.905, 10.632], [10.304, 8.426, 5.787], [3.423, 7.138, 11.71], [1.853, 0.997, 5.691], [1.723, 9.386, 13.513], [5.046, 5.219, 12.466], [7.165, 9.043, 12.672], [7.628, 6.066, 11.918], [2.16, 3.08, 11.099], [9.912, 2.078, 5.805], [6.963, 6.157, 5.748], [6.547, 4.029, 10.762], [0.848, 4.73, 8.982], [3.625, 4.202, 5.85], [1.872, 6.428, 7.249], [3.978, 9.278, 10.265], [7.786, 8.525, 9.026], [9.906, 8.073, 16.465], [5.795, 4.637, 9.442], [1.469, 8.086, 14.426], [3.558, 1.579, 7.619], [3.666, 2.724, 5.16], [6.928, 0.05, 13.25], [5.095, 9.766, 9.194], [3.178, 9.431, 12.792], [4.324, 0.111, 5.545], [2.386, 6.914, 5.765], [5.187, 4.408, 6.217], [7.48, 7.823, 7.651], [10.064, 8.713, 11.416], [4.714, 9.126, 6.089], [2.556, 3.998, 7.073], [0.477, 9.46, 12.502], [8.883, 6.234, 10.916], [6.611, 4.825, 12.232], [0.743, 5.6, 15.488], [6.7, 4.818, 6.594], [1.29, 4.928, 7.485], [10.118, 7.074, 11.594], [8.728, 9.804, 8.748], [6.389, 5.72, 23.932], [1.139, 8.474, 22.172], [2.748, 3.374, 18.492], [1.131, 5.747, 21.98], [8.135, 5.985, 15.521], [8.132, 2.126, 18.307], [5.248, 5.879, 15.372], [4.643, 8.476, 22.16], [4.642, 0.501, 21.975], [6.39, 0.47, 23.928], [2.873, 7.119, 20.019], [2.887, 5.722, 23.926], [9.892, 9.594, 22.469], [8.138, 1.757, 23.564], [2.909, 4.585, 20.196], [8.138, 7.006, 23.562], [1.149, 0.743, 19.798], [2.918, 1.866, 19.972], [8.103, 4.63, 18.489], [4.639, 1.759, 23.558], [4.638, 3.225, 22.169], [4.612, 0.734, 19.82], [6.363, 4.601, 20.35], [9.889, 8.159, 23.996], [8.143, 7.366, 18.248], [8.134, 0.756, 19.843], [6.387, 8.162, 23.984], [4.713, 6.004, 19.94], [4.639, 7.011, 23.553], [4.903, 4.791, 18.328], [6.387, 2.911, 23.993], [6.309, 1.878, 20.023], [1.135, 3.222, 22.169], [9.886, 5.717, 23.932], [8.145, 8.471, 22.171], [9.861, 8.593, 18.653], [9.884, 4.341, 22.462], [9.886, 2.909, 23.989], [6.411, 7.173, 20.12], [9.889, 4.607, 20.317], [8.147, 6.027, 19.878], [2.886, 4.342, 22.462], [8.158, 9.843, 18.408], [2.892, 8.161, 23.983], [2.914, 8.574, 18.63], [9.892, 0.469, 23.941], [9.829, 3.335, 18.611], [9.912, 7.153, 20.09], [2.887, 2.91, 23.989], [2.892, 9.594, 22.458], [8.145, 0.495, 21.984], [4.64, 5.746, 21.976], [4.594, 2.167, 18.024], [1.137, 1.758, 23.561], [2.894, 0.47, 23.926], [4.587, 9.805, 18.369], [6.534, 3.586, 16.477], [6.374, 9.875, 20.289], [6.466, 3.356, 18.625], [6.389, 4.343, 22.463], [8.136, 3.218, 22.169], [1.136, 7.008, 23.56], [1.109, 3.002, 15.181], [6.464, 8.373, 16.51], [8.136, 5.746, 21.98], [1.107, 5.953, 19.853], [3.059, 4.462, 16.698], [2.886, 9.837, 20.303], [1.135, 0.499, 21.98], [9.915, 9.862, 20.292], [6.396, 9.594, 22.458], [6.419, 8.607, 18.62], [5.683, 8.557, 12.174], [1.646, 0.195, 14.47], [0.392, 4.154, 15.858], [1.022, 4.621, 18.363], [8.548, 9.868, 15.523], [7.876, 4.079, 15.404], [6.047, 0.851, 16.136], [8.004, 7.875, 15.735], [1.084, 7.24, 16.075], [9.53, 3.839, 16.466], [9.909, 1.866, 20.063], [7.176, 4.109, 13.548], [4.85, 1.713, 16.536], [3.827, 1.973, 15.393], [2.765, 4.599, 11.153], [1.07, 7.286, 18.171], [4.21, 5.92, 16.736], [2.354, 2.48, 12.597], [2.313, 1.951, 14.41], [7.61, 8.058, 13.884], [8.391, 2.239, 14.795], [7.444, 0.685, 14.977], [1.128, 2.146, 18.218], [1.184, 9.778, 18.345], [2.948, 7.51, 16.569]]}, "run_times": ["melt and quench of 2 cells with the learned potential PET-MAD, 64 runs (169 atoms): 3,645 to 6,798 s each on 4 vCPUs (AMD EPYC).", "r²SCAN relaxation, 128 runs (169 atoms): 113 to 1,267 s each on 16 vCPUs (AMD EPYC, Intel Xeon).", "HSE06 single point, 4 runs (169 atoms): 490 to 841 s each on 16 vCPUs (AMD EPYC, Intel Xeon)."]}